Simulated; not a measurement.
{"formula": "Ba6Sb2P", "space_group": "P2_1/c", "property": "band gap", "method": {"name": "HSE06, without phonons or spin–orbit coupling", "program": "dft", "known_error": "In our tests HSE06 closed several narrow gaps, of up to 0.3 eV, and an optical one of 0.75 eV. A zero can also be false where the real crystal has a lower symmetry."}, "caution": "The crystal's structure or ground state is in some doubt; see the notes after the results.", "values": {"band_gap_eV": 0.0}, "structure": {"cell": {"a": 7.785, "b": 9.462, "c": 13.222, "beta": 124.22}, "sites": [["Ba", "4e", 0.1361, 0.0392, 0.2638], ["Ba", "4e", 0.208, 0.6993, 0.0579], ["Ba", "4e", 0.3949, 0.1627, 0.0618], ["Sb", "4e", 0.2992, 0.1138, 0.7425], ["P", "2a", 0, 0, 0]], "relaxed_in": "r²SCAN+rVV10", "starting_structure": "a calculated one from the Alexandria database"}, "ground_state": {"method": "r²SCAN+rVV10", "program": "dft", "energy_above_hull_meV_per_atom": 58, "band_gap_eV": 0.0, "band_gap_with_spin_orbit_eV": 0.0, "magnetic_order": "ferromagnetic", "kind_of_order_is_decided_in_this_method": false}, "notes_on_the_results": {"notes": ["The valence and conduction bands overlap, by at least 0.41 eV.", "It isn't counted as a half-metal in HSE06: the majority spin has a gap of 0.06 eV, but the Fermi level lies at or beyond its lower edge.", "The remaining notes are on the crystal's structure and ground state.", "The magnetic order is undecided, since the lowest states are too close to rank with confidence. DFT often gives a metal weak moments that the real one lacks, so this one's may not be real."]}, "run_times": {"this_property": ["HSE06 single point with band energies (18 atoms, 12 k-points, bands at 10 k-points, spin-polarised): 1.9 min on 32 vCPUs (Intel Xeon)."]}}